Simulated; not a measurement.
{"formula": "CsPb", "space_group": "I4_1/acd", "property": "elastic stiffness", "method": {"name": "r²SCAN, from the stresses under strains of about 1% with the atoms relaxed, at 0 K", "program": "dft", "known_error": "In our tests of r²SCAN on semiconductors and insulators without moments, the bulk modulus was typically 6% from the measured one (167 crystals), and the shear modulus 4%, mostly too high (57)."}, "notes": ["The constants are the independent ones, in Voigt's notation, with x along a and y in the plane of a and b.", "The first three moduli are a polycrystal's, as Hill's means of Reuss's and Voigt's bounds, and they give the sound speeds and the Debye temperature. The hydrostatic bulk modulus is a single crystal's, in the limit of zero pressure. The minimum conductivity is Cahill's estimate of what vibrations alone would carry in the same solid fully disordered, at high temperature, and isn't the crystal's.", "An elastically stable crystal can still have unstable vibrations.", "The values leave out spin–orbit coupling."], "caution": "The crystal's structure or ground state is in some doubt; see the notes after the results.", "values": {"bulk_modulus_GPa": 10.7, "shear_modulus_GPa": 6.0, "young_modulus_GPa": 15.2, "poisson_ratio": 0.26, "elastically_stable": true, "elastic_constants_GPa": {"C11": 16.2, "C12": 8.3, "C13": 6.5, "C33": 21.2, "C44": 6.3, "C66": 7.3}, "density_g_per_cm3": 5.76, "hydrostatic_bulk_modulus_GPa": 10.7, "bulk_modulus_bounds_GPa": [10.7, 10.7], "shear_modulus_bounds_GPa": [5.9, 6.1], "universal_anisotropy_index": 0.23, "bulk_over_shear_modulus": 1.78, "young_moduli_along_x_y_z_GPa": [11.4, 11.4, 17.8], "linear_compressibilities_along_x_y_z_per_TPa": [33.8, 33.8, 26.4], "longitudinal_sound_speed_km_per_s": 1.8, "transverse_sound_speed_km_per_s": 1.02, "mean_sound_speed_km_per_s": 1.13, "debye_temperature_K": 92, "minimum_lattice_thermal_conductivity_W_per_m_K": 0.16}, "structure": {"origin_choice": 2, "cell": {"a": 12.432, "c": 20.295}, "sites": [["Cs", "16e", 0.1412, 0, 0.25], ["Cs", "16f", 0.1194, 0.3694, 0.125], ["Pb", "32g", 0.0616, 0.1417, 0.4293]], "relaxed_in": "r²SCAN", "starting_structure": "a calculated one from the Open Quantum Materials Database"}, "ground_state": {"method": "r²SCAN", "program": "dft", "energy_above_hull_meV_per_atom": 0, "magnetic_order": "none"}, "notes_on_the_results": {"notes": ["The remaining notes are on the crystal's structure and ground state.", "The ground state's band edges weren't searched for again with spin–orbit coupling, so its gap with that may be too wide.", "Spin–orbit coupling narrows the gap in r²SCAN little, if at all. In our tests on such compounds of Pb, Bi or Po, that gap was typically 20 to 30% narrower than HSE06's, which may itself be too wide."]}, "run_times": {"this_property": ["r²SCAN relaxation in a fixed cell for the elastic constants, 5 runs (32 atoms, 32 k-points): from 35 s to 79 s (both of those: 3 steps) on 16 vCPUs, summing to 4.2 min."]}}